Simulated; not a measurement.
{"formula": "BiRhIrO6", "space_group": "P4_2nm", "property": "magnetic moments under pressure", "method": {"name": "r²SCAN, from cells of slightly less and more volume with the shape and atoms relaxed, at 0 K", "program": "dft", "known_error": "In our tests of r²SCAN on three strongly magnetic metals, the net moment's fall with pressure was within 12% of the measured one in two of them, but three times too small in YFe₂, and in 29 crystals whose d ln m/d ln V was 1 or more, another meta-GGA found no magnetic order in half, and typically differed by a factor of two in the rest."}, "notes": ["The values leave out spin–orbit coupling.", "The remaining notes are on the crystal's structure and ground state.", "Without a U, r²SCAN can turn an insulating oxide or halide with moments into a metal.", "The magnetic orders were compared without spin–orbit coupling, which is strong on Ir, and can change which is lowest.", "r²SCAN can give a metal moments that are too large, or that the real one lacks, and can choose the wrong order."], "caution": "Some of these results are doubtful; see the notes after them.", "structure": {"cell": {"a": 4.695, "c": 9.712}, "sites": [["Bi", "2a", 0, 0, 0], ["Rh", "2a", 0, 0, 0.333], ["Ir", "2a", 0, 0, 0.6679], ["O", "4c", 0.1752, 0.1752, 0.5014], ["O", "4c", 0.1974, 0.1974, 0.8227], ["O", "4c", 0.2058, 0.2058, 0.1775]], "relaxed_in": "r²SCAN", "starting_structure": "a calculated one from the Alexandria database"}, "values": {"log_moment_slope_with_log_volume": 3.66, "hydrostatic_bulk_modulus_GPa": 175}, "ground_state": {"method": "r²SCAN", "program": "dft", "energy_above_hull_meV_per_atom": 91, "magnetic_order": "antiferromagnetic", "kind_of_order_is_decided_in_this_method": false}, "notes_on_the_results": {"notes": ["With 2% less and more volume (steps of 0.02 in ln V), and the shape and atoms relaxed, in the same magnetic order, the pressure changes by +3.60 and −3.40 GPa, which is a bulk modulus of 175 GPa. Each 1% of volume changes a by 0.43% and c by 0.15%.", "The integral of the spin density's size, which is 0.14 μB per atom, changes by −7.19% when squeezed and by +7.44% when stretched, so d ln m/d ln V is 3.66.", "Its elastic constants didn't settle whether the structure is mechanically stable, and these results are for it with its symmetry kept.", "The remaining notes are on the crystal's structure and ground state.", "The magnetic order is undecided, since the lowest states are too close to rank with confidence."]}, "run_times": {"this_property": ["r²SCAN relaxation in a fixed cell, 5 runs (18 atoms, 432 k-points, spin-polarised): from 64 s (3 steps) to 2.5 min (5 steps) on 16 vCPUs (Intel Xeon), summing to 9.2 min."]}}